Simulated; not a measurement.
{"formula": "Sr2CrF6", "space_group": "P4_2/mnm", "property": "refractive index and optical absorption", "method": {"name": "r²SCAN+U by independent particles, moved to HSE06's gap, without excitons, local fields, phonons or spin–orbit coupling", "program": "dft", "known_error": "We have no test on magnets, and in our tests on 54 other crystals with direct gaps over 1.2 eV, it missed the refractive index measured below the gap by 3% on average."}, "notes": ["In a magnet one shift for all transitions is crude, and those within an ion's own shell, which colour many such crystals, are missing.", "The onsets share the error of HSE06's gap. In our tests on 44 magnetic insulators of 3d metals, HSE06 missed the measured gap, mostly an edge of absorption, by 0.7 eV on average, and was usually too wide.", "The remaining notes are on the crystal's structure and ground state.", "In our tests on five chlorides and bromides, the gap in r²SCAN with a U was up to 1.5 eV too narrow. We have tested no fluoride, whose gap may be several eV too narrow.", "r²SCAN+U can choose the wrong magnetic order, or give one to a crystal that really has none."], "caution": "Some of these results are doubtful; see the notes after them.", "values": {"refractive_index_at_long_wavelengths": 1.44, "electronic_permittivity": 2.08, "refractive_index_at_589_nm": 1.45, "refractive_index_at_589_nm_by_polarisation": {"across c": 1.45, "along c": 1.46}, "birefringence_at_long_wavelengths": 0.012, "birefringence_at_589_nm": 0.013, "abbe_number": 74, "onset_of_direct_absorption_at_1_per_μm_eV": 6.09, "onset_above_band_gap_eV": 2.82, "onset_of_direct_absorption_at_10_per_μm_eV": 8.56, "direct_absorption_at_589_nm_per_μm": 0, "efficiency_of_an_ideal_solar_cell_0.5_μm_thick_by_direct_absorption_percent": 0.4}, "structure": {"cell": {"a": 5.215, "c": 11.159}, "sites": [["Sr", "4e", 0, 0, 0.3356], ["Cr", "2a", 0, 0, 0], ["F", "4f", 0.2723, 0.2723, 0], ["F", "8j", 0.3194, 0.3194, 0.344]], "relaxed_in": "r²SCAN+U (U = 1 eV on Cr)", "starting_structure": "a calculated one from the Alexandria database"}, "ground_state": {"method": "r²SCAN+U", "program": "dft", "energy_above_hull_meV_per_atom": 141, "magnetic_order": "ferromagnetic", "kind_of_order_is_decided_in_this_method": false}, "notes_on_the_results": {"notes": ["Every transition is moved up by 1.53 eV, which makes the least direct gap 3.27 eV, as in HSE06. That is also its band gap.", "The transition across r²SCAN+U's least direct gap, at Γ, is forbidden or nearly so: its Kane energy 2|p|²/m is under 0.01 eV. No transition at that point up to 3.0 eV higher has a mean Kane energy of 1 eV.", "Direct absorption that is under 1 per μm, but can still matter in a thick piece, begins at the least direct gap of 3.27 eV.", "Some polarisation reaches 1 per μm at 3.54 eV, but from 3.65 to 5.49 eV none does, and only at 6.10 eV do they all. By axis, it is first reached at 6.10 eV across c and 3.54 eV along c. In between, the strongest absorption falls back to 0.00 per μm, at 3.77 eV.", "A weaker band lies below the main absorption, and the onset at 1 per μm may be either's.", "The remaining notes are on the crystal's structure and ground state.", "The magnetic order is undecided, since the lowest states are too close to rank with confidence.", "The gap depends on the order: in r²SCAN+U and on the same k-points, another state, with opposed spins and no net moment, has a gap that is 0.08 eV wider."]}, "run_times": {"this_property": ["HSE06 single point (18 atoms, 32 k-points, spin-polarised): 28 s on 16 vCPUs (AMD EPYC).", "r²SCAN+U single point with independent-particle optics (18 atoms, 128 k-points, 172 bands, k·p interpolation between the k-points, spin-polarised): 1.8 min on 4 vCPUs (Intel Xeon).", "r²SCAN+U single point with independent-particle optics (18 atoms, 128 k-points, 1 k-point for the optics, 58 empty bands, spin-polarised): 33 s on 16 vCPUs (AMD EPYC).", "Together these used 24 vCPU-minutes."]}}